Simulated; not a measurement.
{"formula": "Ti2NbIr", "space_group": "Ama2", "property": "magnetic ground state among collinear orders", "method": {"name": "r²SCAN", "program": "dft", "known_error": "On metals with no moment on V to Ni or in an f shell in our tests, it told rightly whether a magnet has a net moment or is an antiferromagnet in 4 of 7, gave moments to 7 of 18 that have no magnetic order, and made weak magnets' moments several times too large. Its competing phases and elements may have used any of our builds. Put on one zero, their energies agreed within 0.13 meV per atom in nine of ten, but about one magnetic run in fifty ended in another state."}, "notes": ["The moments are spins alone, and a site's is that within a sphere whose radius is about 0.4 of its atom's shortest bond.", "A label such as Ti1 counts that element's sites, in the structure's order.", "The values with spin–orbit coupling rest on a further run, with no atom moved and the spins started along c. All the others leave it out."], "caution": "Some of these results are doubtful; see the notes after them.", "structure": {"cell": {"a": 5.097, "b": 7.109, "c": 7.092}, "sites": [["Ti", "4a", 0, 0, 0], ["Ti", "4b", 0.25, 0.1233, 0.3705], ["Nb", "4b", 0.25, 0.3725, 0.1201], ["Ir", "4b", 0.25, 0.2479, 0.7466]], "relaxed_in": "r²SCAN", "starting_structure": "a calculated one from the Open Quantum Materials Database"}, "values": {"magnetic_order": "antiferromagnetic", "kind_of_order_is_decided_in_this_method": false, "net_moment_μB_per_formula_unit": 0.0, "site_moments_μB": {"Ti1": [0.33, -0.33]}, "with_spin_orbit": {"sizes_of_spin_moments_μB": {"Ti": {"from": 0.0, "to": 0.32}}}, "without_it_on_the_same_k_points": {"sizes_of_spin_moments_μB": {"Ti": {"from": 0.0, "to": 0.32}}}, "list_of_orders": [{"order": "the ground state's order (spins opposed in all of the Ti1–Ti1 pairs at 5.02 Å)", "energy_meV_per_magnetic_atom": -2.7}, {"order": "spins opposed in 3/4 of the Ti1–Ti1 pairs at 5.02 Å", "energy_meV_per_magnetic_atom": -1.8}, {"order": "spins opposed in half of the Ti1–Ti1 pairs at 5.02 Å", "energy_meV_per_magnetic_atom": -0.4}, {"order": "parallel spins", "energy_meV_per_magnetic_atom": 0}]}, "ground_state": {"method": "r²SCAN", "program": "dft", "energy_above_hull_meV_per_atom": 0}, "notes_on_the_results": {"notes": ["By their coarse meshes of k-points, the list's energies can be several meV off.", "Learned potentials relaxed some other structures of this formula and put them higher, and DFT didn't calculate them, so one may still be lower.", "The magnetic order is undecided, since the lowest states are too close to rank with confidence. One of them has a net moment of 0.4 μB per formula unit, and the values are for another. Spins are parallel out to 2.55 Å, and opposed in all of the Ti1–Ti1 pairs at 5.02 Å and in none at 5.10 Å. The spins form alternating (001) layers, 3.5 Å apart. DFT often gives a metal weak moments that the real one lacks, so this one's may not be real.", "This is the lowest state found from 12 collinear starts. The list's distances and energies, per magnetic atom, are from rougher runs with fewer k-points, on the structure relaxed from parallel spins. With the full k-points, and relaxed only where that promised a gain, this state lies 1.6 meV per magnetic atom below parallel spins. Relaxing this order promised next to no gain, so its structure is the one to which the parallel start relaxed. The list leaves out the state without moments, which lies at +16.1. The atoms that count as magnetic here are half of the Ti."]}}